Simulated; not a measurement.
{"step": "C–C + H₂O → C–OH + H–C", "site": "one of the stack's own C–C bonds", "place": "1.1 Å into the 4H-SiC from interface 1, the Si face, (0001), of 4H-SiC under SiO₂", "stack": "SiO₂ on the polar faces of 4H-SiC (model 4)", "series": ["the reactions of one bond (at C155–C169, one of the stack's own C–C bonds) in a stack of SiO₂ on the polar faces of 4H-SiC (model 4), by the reagent"], "model": "The clean cell has 280 atoms and is 11.1 × 11.1 Å in the plane. It repeats 15 Å of 4H-SiC and 11 Å of amorphous SiO₂, with no vacuum. In the plane the 4H-SiC has r²SCAN's lattice constant (a = 3.078 Å). The film is one small, fully bonded network of about 2.3 g/cm³, which stands in for the glass. Interface 1 has 11 Si–O bonds to the film, with one C adatom on a hollow between three Si (the H3 site) and one C atom on a Si site of the top plane. Interface 2 has six C–Si and three C–O bonds to the film. The cell is one of 48 networks that were annealed by switching bonds under a model of springs, with eight H atoms on chosen sorts of site. The learned potential PET-MAD relaxed the lowest, and r²SCAN chose among eight for a low energy, a clean gap, a small field in the channel and a usual density. The cell was aged until 47 anneals and pushes with PET-MAD proposed nothing that r²SCAN put 0.01 eV lower. r²SCAN then relaxed its atoms and its period. A real interface has many local structures, and this is only one.", "method": "Plane-wave PAW DFT in our DFT code, with waves that fade out about a cutoff of 510 eV and end at 561, the one k-point (¼, ¼, ¼) and 0.01 eV of Gaussian smearing. A model of springs sketched routes for this step, with its possible partners and the sides from which they meet. A learned potential followed those, and proposed 4 routes. The meta-GGA r²SCAN took a single point at each one's top, and relaxed the ends of the lowest 3, with all atoms free in a fixed lattice. It ran a climbing-image nudged elastic band of five inner images on 2 of them, and the one with about the lowest top is given, with a preference for the named bonds and for low ends. The screened hybrid HSE06 then relaxed that route's ends and band again. The values in the double range-separated hybrid HISS are single points on HSE06's structures. The values in r²SCAN+rVV10 and the GGA RPBE are single points on r²SCAN's structures. The periodic images of each stage's fitted dipole are removed by this study's own model of layered dielectrics. Every functional's start, top and end were solved with a search for lower electronic states. This is one step at one site of one model, and another mechanism can be lower. The energies have no vibrations, tunnelling or temperature.", "known_errors": "Against 10 measured activation energies of H₂'s reaction with dangling bonds and of the H's loss, with zero-point terms, HSE06 was 0.35 eV off on average (16% of their size). That missed our marks, but beat predicting no change between like cases. The others' mean misses were: HISS 0.36 eV (17%), r²SCAN 0.39 eV (18%). At the Si and Ge of a channel, its barriers counted from H₂ in the gas were on average 0.33 eV too low (21%), and its energies to free an H atom 0.48 eV too high (18%). Some of the measured barriers count from H₂ dissolved in the oxide, which could move that first error by 0.1 eV (6%) either way. Those are all in Si, SiGe, SiC or SiO₂, and no other material's, passivant's or step's energy was checked. In 162 cases drawn at random, a wider search from another seed found a top over 0.1 eV lower in r²SCAN for 11, by up to 1.05 eV (65% of its barrier). In 124 cases, VASP's r²SCAN barrier on the same structures differed by 0.01 eV on average (0.9%).", "conventions": "The reaction energy is the end's less the start's. Each is this route's own local minimum, with the reactants or the products side by side, and their lowest form can lie well under it. Atoms keep their numbers in the clean stack, but for added ones and the site's own H, which follow those, and z runs across the layers. Each near atom is given in one periodic image, so a bond may cross the cell's edge. An IAO charge is an atom's charge in our DFT code's intrinsic atomic orbitals.", "bonds_in_HSE06": {"broken": ["C155–C169", "O281–H283"], "formed": ["C155–H283", "C169–O281"]}, "barrier_eV": {"HSE06": 3.5, "HISS": 3.59, "r²SCAN": 3.35, "r²SCAN+rVV10": 3.36, "RPBE": 3.46}, "reverse_barrier_eV": {"HSE06": 1.92, "HISS": 2.14, "r²SCAN": 1.7, "r²SCAN+rVV10": 1.68, "RPBE": 1.63}, "reaction_energy_eV": {"HSE06": 1.57, "HISS": 1.45, "r²SCAN": 1.66, "r²SCAN+rVV10": 1.68, "RPBE": 1.83}, "eV over the neutral site alone and H₂O in the gas": {"start": {"HSE06": 0.29, "HISS": 0.21, "r²SCAN": 0.02, "r²SCAN+rVV10": -0.22, "RPBE": 0.8}, "top": {"HSE06": 3.79, "HISS": 3.8, "r²SCAN": 3.38, "r²SCAN+rVV10": 3.15, "RPBE": 4.26}, "end": {"HSE06": 1.86, "HISS": 1.66, "r²SCAN": 1.68, "r²SCAN+rVV10": 1.47, "RPBE": 2.64}}, "agreement_of_the_functionals": {"spread_of_the_barrier": "0.24 eV, or 7% of HSE06's barrier", "all_give_the_reaction_energy_one_sign": true}, "paths": {"HSE06": {"distance_along_it_angstrom": [0.0, 0.95, 2.34, 3.67, 5.03, 6.3, 7.9], "uncorrected_energy_eV": [0.0, 0.07, 0.38, 0.94, 2.35, 3.5, 1.57], "lengths_angstrom": {"C155–C169": [1.64, 1.64, 1.64, 1.65, 2.06, 2.88, 2.94], "C155–H283": [4.47, 4.06, 3.48, 2.72, 1.93, 1.68, 1.07], "C169–O281": [3.2, 3.58, 3.02, 2.77, 2.55, 2.12, 1.41], "O281–H283": [0.96, 0.96, 0.96, 0.96, 0.97, 1.01, 1.83]}}, "r²SCAN": {"distance_along_it_angstrom": [0.0, 0.94, 1.89, 3.18, 4.8, 6.22, 7.8], "uncorrected_energy_eV": [0.0, 0.08, 0.27, 0.74, 2.1, 3.35, 1.66], "lengths_angstrom": {"C155–C169": [1.65, 1.65, 1.65, 1.65, 1.99, 2.87, 2.93], "C155–H283": [4.48, 4.06, 3.7, 2.96, 1.98, 1.63, 1.07], "C169–O281": [3.23, 3.58, 3.16, 2.87, 2.58, 2.11, 1.43], "O281–H283": [0.96, 0.96, 0.96, 0.96, 0.97, 1.03, 1.85]}}}, "hydrogen's_vibrations_in_r²SCAN": {"moving_atoms_with_all_others_held": ["H283"], "harmonic_modes_per_cm": {"start": [471, 1111, 3690], "top": [1017, 1312, 2300], "end": [780, 889, 3277]}, "note": "The top's unstable mode needs atoms that are held here, so it isn't among these, and the top's zero-point term keeps a mode too many.", "zero_point_energy_to_add_eV": {"barrier": {"H": -0.04, "D": -0.028}, "reverse_barrier": {"H": -0.02, "D": -0.014}, "reaction_energy": {"H": -0.02, "D": -0.014}}}, "rates": {"about": "Estimates as (kT/h) exp(−barrier/kT), with any zero-point term above, and with no entropy or tunnelling. They are for atoms that already lie as at that end, so the supply of a reactant isn't in them. A barrier under 0.15 eV has none, nor has a path with no top between its ends, or an end that is held or that lies over a dip. The isotope ratio is from the harmonic partition functions of the modes above. An error of 0.1 eV is a factor of 18 at 125 °C, and of 6 at 400 °C.", "forward at 125 °C": {"log10_per_second": {"HSE06": -30.9, "HISS": -32.0, "r²SCAN": -29.0, "r²SCAN+rVV10": -29.1, "RPBE": -30.4}, "spread_in_decades": 3.0, "rate_over_that_with_D_for_every_moving_H": 1.6}, "forward at 400 °C": {"log10_per_second": {"HSE06": -12.8, "HISS": -13.4, "r²SCAN": -11.6, "r²SCAN+rVV10": -11.7, "RPBE": -12.5}, "spread_in_decades": 1.8, "rate_over_that_with_D_for_every_moving_H": 1.4}, "reverse at 125 °C": {"log10_per_second": {"HSE06": -11.1, "HISS": -13.9, "r²SCAN": -8.3, "r²SCAN+rVV10": -8.1, "RPBE": -7.5}, "spread_in_decades": 6.4, "rate_over_that_with_D_for_every_moving_H": 1.3}, "reverse at 400 °C": {"log10_per_second": {"HSE06": -1.1, "HISS": -2.7, "r²SCAN": 0.6, "r²SCAN+rVV10": 0.7, "RPBE": 1.1}, "spread_in_decades": 3.8, "rate_over_that_with_D_for_every_moving_H": 1.2}}, "electrons_in_HSE06": {"gap of 4H-SiC, eV": 3.13, "start": {"iao_charges": {"O281": -0.77, "H282": 0.38, "H283": 0.39, "C155": -0.79, "C169": -0.1}}, "top": {"iao_charges": {"O281": -0.68, "H282": 0.38, "H283": 0.34, "C155": -1.24, "C169": 0.06}, "localised orbitals over the valence edge of 4H-SiC": [{"eV": 0.56, "spin": "both", "filling": 1.0, "largest_shares": {"C155": 0.44, "H283": 0.07}}, {"eV": 2.99, "spin": "both", "filling": 0.0, "largest_shares": {"C169": 0.36, "O281": 0.08, "C153": 0.06}}]}, "end": {"iao_charges": {"O281": -0.57, "H282": 0.39, "H283": 0.21, "C155": -1.04, "C169": 0.08}}}, "ends_in_HSE06": {"start": [{"atom": "O281", "bonds_angstrom": {"H282": 0.958, "H283": 0.959}, "bond_angles_degrees": [106.7]}, {"atom": "H282", "bonds_angstrom": {"O281": 0.958}}, {"atom": "H283", "bonds_angstrom": {"O281": 0.959}}, {"atom": "C155", "bonds_angstrom": {"C169": 1.641, "Si173": 1.912, "Si140": 1.92, "Si172": 1.936}, "bond_angles_degrees": [103.4, 104.6, 106.9, 109.8, 115.1, 116.1]}, {"atom": "C169", "bonds_angstrom": {"H183": 1.089, "C153": 1.636, "C155": 1.641, "C152": 1.644}, "bond_angles_degrees": [104.5, 105.1, 105.7, 112.9, 113.7, 113.7]}], "end": [{"atom": "O281", "bonds_angstrom": {"H282": 0.962, "C169": 1.411}, "bond_angles_degrees": [108.9]}, {"atom": "H282", "bonds_angstrom": {"O281": 0.962}}, {"atom": "H283", "bonds_angstrom": {"C155": 1.066}}, {"atom": "C155", "bonds_angstrom": {"H283": 1.066, "Si173": 1.831, "Si172": 1.851, "Si140": 1.851}, "bond_angles_degrees": [99.2, 103.9, 107.5, 112.3, 115.3, 116.3]}, {"atom": "C169", "bonds_angstrom": {"H183": 1.074, "O281": 1.411, "C152": 1.597, "C153": 1.64}, "bond_angles_degrees": [98.8, 100.8, 102.4, 111.8, 117.8, 120.3]}]}, "near_atoms_in_HSE06_angstrom": {"start": {"H283": [-1.78, -1.97, 1.8], "O281": [-1.36, -1.15, 2.07], "H282": [-2.07, -0.54, 2.28], "C155": [0.46, 0.2, -1.4], "C169": [-1.06, -0.23, -0.98], "Si172": [1.88, -0.94, -0.74], "H183": [-1.07, -0.23, 0.11], "Si173": [0.98, 1.97, -0.86], "O233": [0.83, 2.1, 0.76], "O234": [2.07, -0.85, 0.89], "C152": [-1.45, -1.78, -1.39], "C153": [-2.2, 0.85, -1.44], "O280": [0.86, 0.19, 2.95], "Si140": [0.63, 0.25, -3.31], "O241": [-2.02, 2.6, 0.76], "Si170": [-1.9, 2.64, -0.88], "O246": [-0.18, -3.3, 0.85], "O249": [-1.59, 1.33, 3.17], "C160": [3.61, -0.44, -1.35], "Si190": [-0.3, 0.68, 3.94], "Si205": [-1.92, 2.7, 2.37], "C161": [2.73, 2.47, -1.46], "C124": [-1.05, -0.24, -3.98], "Si137": [-1.48, -1.93, -3.32], "Si138": [-2.32, 0.98, -3.34], "O225": [-3.98, 0.18, 0.84], "Si166": [-3.19, -2.4, -0.91], "O264": [-3.44, -2.42, 0.74], "Si167": [-3.98, 0.47, -0.8], "C127": [1.94, -0.97, -3.91], "O229": [-1.0, -0.46, 4.81], "Si214": [-4.45, -1.29, 1.39], "O271": [-4.32, -1.36, 2.98]}, "top, those over 0.1 Å from the start": {"H283": [0.0, 0.0, 0.0], "O281": [-0.52, -0.38, 0.77], "H282": [-0.74, 0.36, 1.34], "C155": [0.83, 0.32, -1.43], "C169": [-1.87, -0.48, -0.86], "Si172": [1.99, -0.9, -0.76], "H183": [-2.3, -0.6, 0.12], "Si173": [1.07, 2.01, -0.89], "O234": [2.23, -0.87, 0.89], "C152": [-1.58, -1.82, -1.43], "C153": [-2.35, 0.81, -1.45], "O249": [-1.51, 1.28, 3.08], "O225": [-4.12, 0.2, 0.84], "Si166": [-3.29, -2.48, -0.9], "Si167": [-4.15, 0.48, -0.8], "O229": [-0.99, -0.54, 4.69]}, "end, those over 0.1 Å from the start": {"H283": [-0.11, 0.09, -1.25], "O281": [-0.78, -0.28, 0.41], "H282": [-1.19, 0.09, 1.2], "C155": [0.89, 0.34, -1.51], "C169": [-1.77, -0.48, -0.57], "Si172": [2.0, -0.92, -0.75], "H183": [-2.6, -0.71, 0.08], "Si173": [1.09, 2.05, -0.88], "O234": [2.17, -0.87, 0.88], "C152": [-1.56, -1.86, -1.34], "C153": [-2.35, 0.83, -1.36], "O280": [0.77, 0.09, 2.85], "Si140": [0.73, 0.29, -3.36], "O249": [-1.58, 1.28, 3.08], "O225": [-4.17, 0.2, 0.86], "Si166": [-3.27, -2.49, -0.89], "Si167": [-4.12, 0.49, -0.79], "O229": [-1.05, -0.52, 4.71]}}, "other_routes_in_r²SCAN": ["Its top lies 0.06 eV over the given one's."], "run_times": ["r²SCAN relaxation in our DFT code (280 atoms): 35 s on 16 vCPUs (AMD EPYC).", "r²SCAN single point with a search for lower states in our DFT code, 4 runs (280 to 283 atoms): 129 to 352 s each on 16 vCPUs (AMD EPYC, Intel Xeon).", "sketches of the reaction's routes from a model of springs: 3 s on 2 vCPUs (AMD EPYC).", "searches for saddles and their ends with a learned potential, and not DFT (283 atoms): 65 s on one shared H100.", "r²SCAN single point in our DFT code, 4 runs (283 atoms): 62 to 200 s each on 16 vCPUs (Intel Xeon).", "r²SCAN relaxation of a reaction's end in our DFT code, 6 runs (283 atoms): 71 to 145 s each on 16 vCPUs (AMD EPYC, AMD EPYC 9755, Intel Xeon 6975P-C).", "r²SCAN elastic band in our DFT code, 2 runs (283 atoms): 677 to 1,908 s each on 16 vCPUs (AMD EPYC, Intel Xeon).", "HSE06 relaxation in our DFT code (280 atoms): 266 s on 16 vCPUs (AMD EPYC).", "HSE06 single point with a search for lower states in our DFT code (280 atoms): 32 s on one H200.", "HSE06 relaxation of a reaction's end in our DFT code, 2 runs (283 atoms): 197 to 259 s each on 16 vCPUs (AMD EPYC).", "HSE06 elastic band in our DFT code (283 atoms): 3,433 s on 32 vCPUs (AMD EPYC 9755).", "HSE06 single point with a search for lower states in our DFT code, 3 runs (283 atoms): 31 to 32 s each on one H100.", "HISS single point with a search for lower states in our DFT code, 3 runs (283 atoms): 45 to 71 s each on one H100.", "HISS single point with a search for lower states in our DFT code (280 atoms): 51 s on one H200.", "RPBE single point with a search for lower states in our DFT code, 4 runs (280 to 283 atoms): 58 to 149 s each on 16 vCPUs (AMD EPYC, Intel Xeon).", "r²SCAN+rVV10 single point with a search for lower states in our DFT code, 4 runs (280 to 283 atoms): 80 to 235 s each on 16 vCPUs (AMD EPYC, AMD EPYC 9755, Intel Xeon).", "r²SCAN displacements of hydrogen in our DFT code, 3 runs (283 atoms): 133 to 331 s each on 16 vCPUs (AMD EPYC, Intel Xeon)."]}